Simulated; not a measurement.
{"formula": "RbH2PO4", "space_group": "I-42d", "property": "relaxed structure and ground state", "method": {"name": "PBEsol", "program": "dft", "in_general": "The crystal is relaxed with density functional theory in a plane-wave PAW code, using PBEsol, a GGA functional, with spin. DFT starts from a learned potential's guess (PET-MAD or PET-OMat) where that lies near the starting structure, and from the starting structure too where the guess goes far. A few collinear magnetic orders are tried wherever a moment survives, and the relaxation keeps the starting symmetry unless such an order lowers it. All this is at 0 K, for perfectly ordered crystals, without zero-point energy, spin–orbit coupling, a Hubbard U or long-range dispersion forces.", "caveats": ["In the real crystal, the H of each of the shortest hydrogen bonds lies in one of two places at random. Here it lies midway between them."]}, "structure": {"cell": {"a": 7.601, "c": 7.22}, "sites": [["Rb", "4a", 0, 0, 0], ["H", "8d", 0.3643, 0.25, 0.125], ["P", "4b", 0, 0, 0.5], ["O", "16e", 0.0916, 0.6405, 0.8727]], "relaxed_in": "PBEsol", "starting_structure": "a calculated one from the Materials Project", "before_relaxation": {"space_group": "I-42d", "cell": {"a": 7.63, "c": 7.481}, "sites": [["Rb", "4a", 0, 0, 0], ["H", "8d", 0.3651, 0.25, 0.125], ["P", "4b", 0, 0, 0.5], ["O", "16e", 0.0918, 0.6406, 0.8681]]}}, "values": {"volume_Å3_per_atom": 13.03, "density_g_per_cm3": 2.91, "formation_energy_eV_per_atom": -1.922, "band_gap_eV": 5.55, "least_direct_gap_eV": 5.6, "magnetic_order": "none"}, "notes_on_the_results": {"notes": ["Relaxed RbH₂PO₄: space group I-42d, 16 atoms in the primitive cell, 13.03 Å³ per atom, 2.91 g/cm³", "Neighbours: Rb has 8 O (4 at 2.97 and 4 at 3.01 Å). H has 2 O at 1.20 Å (177° apart). P has 4 O at 1.55 Å. O has 1 H at 1.20 Å, 1 P at 1.55 Å and 2 Rb at 2.97 and 3.01 Å.", "Formation energy: −1.922 eV per atom, from bcc Rb (space group Im-3m), H₂ molecules, black P (space group Cmce; measured enthalpies start from red P or else from white P, which lies higher) and O₂ molecules.", "Magnetism: no moments survive from a start with parallel spins.", "Band gap (PBEsol): 5.55 eV, indirect, from a point near k = (0.32, 0.32, 0) to Γ. The least direct gap is 5.60 eV, at Γ. Here k is in the reciprocal axes of the conventional cell."]}, "run_times": {"this_calculation": ["The learned potential PET-MAD, first guess at the structure, which DFT may not use (16 atoms): 11 s on 4 vCPUs (AMD EPYC).", "PBEsol single point, 2 runs (16 atoms): 8 s (192 k-points) and 11 s (45 k-points, spin-polarised) on 4 vCPUs (Intel Xeon).", "PBEsol relaxation (16 atoms, 45 k-points, 5 steps): 19 s on 4 vCPUs (Intel Xeon).", "PBEsol single point with band energies, 2 runs (16 atoms, 45 k-points): 6 s (bands at 10 k-points) and 13 s (bands at 36 k-points) on 4 vCPUs (Intel Xeon).", "Together these used 4.5 vCPU-minutes."]}}